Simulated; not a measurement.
{"formula": "AlPSe4", "space_group": "C2/c", "property": "Bader charges", "method": {"name": "r²SCAN+rVV10, with Bader's analysis of the density", "program": "our DFT code", "known_error": "In our tests on over 100 crystals, our DFT code's and VASP's mean charges of an element differed by 0.01 e in the median, and by about 0.3 e at most, in perchlorates, where our DFT code's match a calculation with all the electrons."}, "notes": ["A Bader charge is not an oxidation state: in a salt it's usually smaller, and in an alloy it also counts how the atoms share the space.", "Our own script averages the atoms' charges, and gives any maximum of the density on a bond between two like atoms of a non-metal or metalloid to those atoms.", "The remaining notes are on the crystal's structure and ground state.", "The gap in r²SCAN+rVV10 is typically 20 to 30% too narrow, by our tests."], "caution": "The crystal's structure or ground state is in some doubt; see the notes after the results.", "values": {"mean_charges_e": {"Al": 2.24, "P": 0.51, "Se": -0.69}, "mean_basin_volumes_Å3": {"Al": 6.2, "P": 15.0, "Se": 36.7}}, "structure": {"cell": {"a": 11.157, "b": 5.969, "c": 11.223, "beta": 115.99}, "sites": [["Al", "4e", 0, 0.0608, 0.25], ["P", "4e", 0, 0.5603, 0.25], ["Se", "8f", 0.046, 0.2113, 0.9211], ["Se", "8f", 0.1722, 0.3333, 0.2953]], "relaxed_in": "r²SCAN+rVV10", "starting_structure": "a calculated one from the Open Quantum Materials Database"}, "ground_state": {"method": "r²SCAN+rVV10", "program": "our DFT code", "energy_above_hull_meV_per_atom": 18, "magnetic_order": "none"}, "notes_on_the_results": {"notes": ["The remaining notes are on the crystal's structure and ground state.", "The crystal's relaxation began in space group P-1 with 12 atoms in the primitive cell, and ended within 0.03 Å of the higher symmetry of space group C2/c.", "The crystal lies 18 meV per atom above another structure of this formula, one built by analogy with a form of AlPS₄, in space group P-42c."]}, "run_times": {"this_property": ["Our DFT code, r²SCAN+rVV10 single point with Bader charges (12 atoms, 140 k-points): 23 s on 16 vCPUs (AMD EPYC)."]}}